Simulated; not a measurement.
{"formula": "LaAgGeTe3", "space_group": "P2_1/m", "property": "Bader charges", "method": {"name": "r²SCAN+rVV10, with Bader's analysis of the density", "program": "our DFT code", "known_error": "In our tests on over 100 crystals, our DFT code's and VASP's mean charges of an element differed by 0.01 e in the median, and by about 0.3 e at most, in perchlorates, where our DFT code's match a calculation with all the electrons."}, "notes": ["Sites are numbered by element in the order of the structure's list, and are given only where an element's atoms differ by 0.05 e or more.", "A Bader charge is not an oxidation state: in a salt it's usually smaller, and in an alloy it also counts how the atoms share the space.", "Our own script averages the atoms' charges, and gives any maximum of the density on a bond between two like atoms of a non-metal or metalloid to those atoms.", "The values leave out spin–orbit coupling.", "The remaining notes are on the crystal's structure and ground state.", "r²SCAN+rVV10 puts Cu's and Ag's filled d levels too high, so such a compound's gap is typically 0.6 to 1.1 eV too narrow, and can close."], "structure": {"cell": {"a": 8.71, "b": 4.312, "c": 9.617, "beta": 103.24}, "sites": [["Ag", "2e", 0.0816, 0.25, 0.079], ["La", "2e", 0.1848, 0.25, 0.7436], ["Ge", "2e", 0.6651, 0.25, 0.6423], ["Te", "2e", 0.1004, 0.25, 0.3771], ["Te", "2e", 0.5694, 0.25, 0.344], ["Te", "2e", 0.7354, 0.25, 0.9932]], "relaxed_in": "r²SCAN+rVV10", "starting_structure": "a calculated one from the Alexandria database"}, "values": {"mean_charges_e": {"Ag": 0.06, "La": 1.69, "Ge": 0.53, "Te": -0.76}, "charges_of_unlike_sites_e": {"Te1": -0.84, "Te2": -0.75, "Te3": -0.68}, "mean_basin_volumes_Å3": {"Ag": 20.4, "La": 23.6, "Ge": 19.9, "Te": 37.3}}, "ground_state": {"method": "r²SCAN+rVV10", "program": "our DFT code", "energy_above_hull_meV_per_atom": 63, "magnetic_order": "none"}, "run_times": {"this_property": ["Our DFT code, r²SCAN+rVV10 single point with Bader charges (12 atoms, 120 k-points): 14 s on 16 vCPUs (AMD EPYC)."]}}